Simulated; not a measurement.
{"material": "amorphous SiO₂/largely crystalline HfO₂ with an oxide layer of 50% W and 50% Yb, at 10.9×10¹⁴ cations/cm²", "family": "thinner and thicker dipole layers between amorphous silica and largely crystalline hafnia", "design": {"dopant": "Yb", "codopant": "W", "share": 50, "cations": 12}, "added_cations_1e14_per_cm2": {"W": 5.44, "Yb": 5.44}, "method": "Learned potentials made this structure. NEP89 quenched the two films, and PET-MAD relaxed them, and then, with every mass set to 25 u, melted the middle of the stack at 5000 K, held it at 3200 K for 4.5 ps, cooled it to 1400 K in 9 ps and then to 100 K, and relaxed it. r²SCAN in VASP at 420 eV (PAW, Γ point, dipole correction) then relaxed it for up to 12 steps, towards 0.12 eV/Å. Atoms tagged 0 stayed where the potentials put them, and those tagged 2 moved as one body. A threshold shift is the vacuum step of a blank, which is the same stack with a layer of HfO₂, less this stack's. The learned potential is poor for open 4f shells, so it melted Lu in place of Yb, and only the DFT relaxation tells the two apart. There Yb is trivalent, with its 4f electrons held in the core, so their levels are left out of the gap. Our DFT code has no PAW file of Eu, Gd or Yb with 4f in the core, so VASP calculated these cells. The undoped ones are our DFT code's. The blank's layer has as many cations as this one. What HSE06 adds to the blank is taken from a blank with eight. No cell was tested for whether bonds still join the silica to the hafnia.", "check_against_measurements": "At this dose the method failed its check. With La, Al and Y, mean shifts from the blank were 0.37 V off, where predicting no shift gives 0.29, though the three came out in the measured order. From the stack with no layer, which wasn't the check's zero, they were 0.20 V off. The measured values were interpolated or scaled from other doses, and the other elements and quantities are unchecked at this one. No measured shift was compared for W. No measured shift was compared for Yb.", "limits": "There is no silicon channel, gate metal or fixed charge, and the layer was put at the interface by hand. The potentials have no explicit long-range electrostatics. PET-MAD's energies favour large dipoles more than r²SCAN's do, so it probably exaggerates differences between layers. The slab's free faces can set its gap. The melt's height is fixed by an assumed volume for each oxide, which the added thickness mostly repeats.", "note": "This is one small glass. Its step scatters from glass to glass by 0.6 to 1.2 V, depending on the layer, so only the mean of many is a prediction. A state's shares are of its weight inside VASP's PAW spheres, and another division would give other shares.", "zero_of_the_shifts": "The blank only adds HfO₂ to HfO₂, which should shift nothing, yet its vacuum step lies 0.41 ± 0.05 V from that of the stack with no layer, for an unknown cause. So the zero of these shifts is unsure by about that much, and those from the blank were mostly more negative than the measured ones. This layer's mean shift is negative from the blank and positive from the stack with no layer, so the calculation doesn't show which way it moves a threshold.", "threshold_shift_of_all_cells_V": {"mean": -0.281, "standard_error": 0.092, "cells": 128, "mean_from_the_stack_with_no_layer": 0.129}, "r2SCAN": {"vacuum_step_hafnia_less_silica_eV": -1.748, "slab_gap_eV": 2.772, "highest_filled_state_shares": {"O": 0.87, "Si": 0.0, "Hf": 0.0, "Yb": 0.12, "W": 0.01}, "lowest_empty_state_shares": {"O": 0.2, "Si": 0.0, "Hf": 0.05, "Yb": 0.04, "W": 0.71}, "threshold_shift_V": 0.061, "largest_force_left_eV_per_angstrom": 0.505, "dopants": {"W": {"effective_coordination_number": 4.46, "oxygen_bond_angstrom": 1.84, "share_of_its_oxygens_on_Si": 0.15, "share_of_its_oxygens_on_Hf": 0.27}, "Yb": {"effective_coordination_number": 5.02, "oxygen_bond_angstrom": 2.179, "share_of_its_oxygens_on_Si": 0.36, "share_of_its_oxygens_on_Hf": 0.2}}, "Si_O_Si_bridges": 42, "oxygens_on_one_Si": 12, "O_O_bonds": 0}, "structure_from_the_learned_potentials": {"cell_angstrom": [10.5, 10.5, 32.0], "elements": "O O O O O Si O Si O O O O Si O Si O Si O Si O O O O Si O Si Si Si O Si O O O Si O Si Si O Si Si O O Si O O Si O Si O O O O O O O Si Si O O O O Si O O O O O O Si O O Si O Hf O O O O Hf Hf O O Hf O O Hf O O Hf O Hf O O O O O Hf O Hf O O O O O O O Hf O O O Hf Hf Hf O O Hf O Hf Hf O O O Hf Hf Hf O O O O O O Hf Hf Hf O O Hf O O O O O O Hf O O O O Yb O O W O O O W O Yb O O O Yb Yb O O O O Yb O Yb W O O W O O O W O O O W O", "tags": "000101110101011001100000000101101110000000101101110011000101111110111101122221211211221121212222121122221221211221121212221111222112111211111212111111111111111111111111111111111111111", "positions_angstrom": [[1.98, 3.914, 8.193], [7.871, 2.614, 8.311], [5.545, 5.747, 6.815], [3.939, 7.82, 11.97], [4.013, 0.08, 6.235], [1.276, 1.738, 12.541], [2.221, 7.806, 14.017], [1.963, 4.652, 11.503], [9.98, 6.447, 5.434], [1.668, 5.649, 15.478], [4.756, 4.007, 8.583], [6.224, 0.87, 10.026], [0.583, 4.335, 8.923], [6.13, 8.966, 10.97], [2.695, 8.655, 12.698], [0.914, 9.46, 9.173], [7.845, 2.907, 6.696], [3.627, 4.624, 11.034], [2.827, 0.814, 10.087], [8.814, 4.104, 6.175], [8.344, 1.584, 5.861], [6.611, 7.559, 8.492], [1.002, 4.284, 5.78], [5.262, 9.753, 6.851], [1.362, 9.98, 6.659], [8.335, 0.04, 6.383], [10.143, 5.045, 6.274], [8.872, 0.009, 15.606], [5.351, 8.254, 6.228], [5.574, 7.958, 12.153], [1.471, 3.245, 12.008], [2.798, 0.661, 8.487], [9.684, 7.748, 10.355], [9.013, 0.433, 12.633], [3.302, 9.982, 13.39], [9.176, 7.733, 6.072], [5.084, 4.227, 7.013], [10.095, 8.07, 7.369], [2.203, 3.553, 6.605], [0.196, 9.522, 7.724], [6.27, 3.27, 6.445], [4.989, 9.603, 8.438], [6.901, 1.865, 11.111], [9.394, 0.018, 7.638], [8.36, 4.898, 9.669], [4.457, 3.493, 10.075], [2.123, 1.965, 6.3], [2.42, 6.207, 14.167], [8.307, 2.548, 10.788], [5.782, 3.185, 11.049], [6.756, 10.362, 6.722], [8.835, 9.25, 5.454], [4.018, 5.892, 14.201], [9.589, 10.044, 11.395], [10.26, 2.956, 9.096], [2.582, 0.539, 6.888], [6.294, 7.138, 6.945], [1.43, 8.723, 11.671], [7.734, 7.048, 6.264], [4.581, 9.786, 15.609], [6.292, 6.548, 11.619], [0.148, 8.981, 10.662], [5.908, 8.063, 13.706], [1.875, 5.647, 12.735], [1.628, 0.861, 11.174], [10.331, 5.324, 7.876], [3.49, 2.275, 10.206], [1.057, 5.112, 10.262], [8.694, 3.357, 9.468], [2.096, 6.345, 19.044], [3.7, 4.014, 6.197], [5.353, 9.99, 9.958], [7.53, 0.518, 16.44], [1.827, 7.354, 25.039], [5.325, 0.671, 26.567], [0.077, 0.984, 24.74], [5.324, 3.478, 26.504], [1.792, 4.908, 22.703], [8.828, 2.104, 25.034], [5.474, 0.977, 20.975], [8.572, 0.826, 18.98], [1.825, 0.671, 26.562], [3.62, 3.803, 22.492], [0.674, 4.663, 20.47], [5.328, 8.731, 26.513], [5.328, 7.355, 25.043], [5.331, 7.614, 22.916], [1.771, 10.093, 22.751], [3.578, 10.019, 26.138], [1.852, 7.612, 22.873], [0.078, 10.021, 26.136], [3.61, 5.109, 20.962], [3.576, 0.985, 24.746], [8.827, 5.918, 26.564], [5.322, 5.917, 26.566], [7.081, 8.763, 24.561], [1.656, 1.008, 21.233], [0.076, 6.237, 24.744], [8.859, 0.926, 20.988], [5.377, 4.917, 22.755], [1.825, 5.917, 26.56], [3.576, 6.238, 24.744], [1.823, 3.478, 26.499], [7.076, 6.239, 24.751], [2.79, 3.962, 17.888], [3.57, 3.507, 24.549], [0.074, 4.767, 26.129], [5.393, 10.134, 22.598], [0.076, 8.758, 24.558], [8.808, 10.075, 22.552], [0.098, 3.689, 22.418], [3.573, 4.768, 26.13], [5.325, 2.103, 25.037], [8.774, 7.558, 22.817], [5.249, 0.607, 18.91], [7.078, 10.021, 26.142], [5.203, 2.368, 22.721], [1.825, 2.103, 25.031], [7.064, 8.946, 22.422], [1.83, 8.729, 26.508], [8.825, 3.479, 26.503], [0.072, 3.509, 24.546], [1.946, 6.35, 21.184], [5.248, 6.348, 21.276], [0.082, 8.893, 22.412], [8.694, 6.186, 16.082], [7.075, 3.512, 24.551], [7.077, 0.988, 24.753], [8.828, 8.73, 26.516], [8.929, 4.855, 22.187], [0.299, 2.486, 18.339], [7.075, 4.768, 26.135], [7.118, 3.623, 22.434], [3.576, 9.108, 22.457], [7.214, 2.189, 21.034], [8.831, 0.672, 26.564], [8.733, 6.468, 20.975], [1.951, 2.36, 22.789], [0.42, 4.974, 17.657], [6.082, 3.687, 13.744], [2.385, 2.379, 19.847], [3.585, 8.761, 24.557], [0.152, 10.192, 20.788], [8.828, 7.357, 25.044], [5.44, 5.77, 18.889], [5.414, 3.256, 17.393], [8.771, 10.128, 14.024], [6.989, 7.496, 20.944], [6.96, 10.118, 18.296], [0.421, 7.606, 17.225], [10.205, 1.523, 12.877], [6.121, 4.154, 19.049], [10.445, 2.223, 21.061], [7.756, 3.293, 15.821], [2.726, 0.94, 16.492], [8.712, 7.474, 17.179], [3.291, 7.273, 16.756], [8.926, 2.198, 17.371], [7.45, 1.003, 12.384], [5.024, 2.988, 19.977], [2.25, 1.614, 13.834], [7.838, 6.873, 10.009], [5.141, 5.099, 12.607], [4.799, 2.018, 15.136], [3.627, 7.684, 20.993], [7.774, 3.877, 18.471], [6.927, 8.058, 17.2], [3.753, 1.984, 18.182], [8.813, 6.883, 18.91], [5.185, 7.601, 15.642], [1.257, 3.855, 18.845], [7.027, 10.125, 20.658], [9.952, 1.129, 15.915], [3.6, 0.66, 14.968], [3.904, 10.245, 10.642], [8.819, 2.424, 22.968], [5.969, 5.389, 15.861], [6.092, 3.662, 15.557], [3.528, 0.2, 21.012], [9.186, 9.081, 16.375], [0.076, 7.334, 21.017], [1.753, 6.473, 17.259], [6.878, 4.91, 20.739]]}, "structure_after_r2SCAN": {"cell_angstrom": [10.5, 10.5, 32.0], "elements": "O O O O O Si O Si O O O O Si O Si O Si O Si O O O O Si O Si Si Si O Si O O O Si O Si Si O Si Si O O Si O O Si O Si O O O O O O O Si Si O O O O Si O O O O O O Si O O Si O Hf O O O O Hf Hf O O Hf O O Hf O O Hf O Hf O O O O O Hf O Hf O O O O O O O Hf O O O Hf Hf Hf O O Hf O Hf Hf O O O Hf Hf Hf O O O O O O Hf Hf Hf O O Hf O O O O O O Hf O O O O Yb O O W O O O W O Yb O O O Yb Yb O O O O Yb O Yb W O O W O O O W O O O W O", "tags": "000101110101011001100000000101101110000000101101110011000101111110111101122221211211221121212222121122221221211221121212221111222112111211111212111111111111111111111111111111111111111", "positions_angstrom": [[1.98, 3.914, 8.193], [7.871, 2.614, 8.311], [5.545, 5.747, 6.815], [3.817, 7.638, 11.781], [4.013, 0.08, 6.235], [1.249, 1.629, 12.558], [2.199, 7.753, 13.95], [1.988, 4.556, 11.539], [9.98, 6.447, 5.434], [1.394, 5.588, 15.338], [4.756, 4.007, 8.583], [6.256, 0.817, 10.015], [0.583, 4.335, 8.923], [6.057, 8.911, 10.995], [2.645, 8.511, 12.559], [0.914, 9.46, 9.173], [7.845, 2.907, 6.696], [3.663, 4.59, 11.141], [2.835, 0.836, 10.08], [8.814, 4.104, 6.175], [8.344, 1.584, 5.861], [6.611, 7.559, 8.492], [1.002, 4.284, 5.78], [5.262, 9.753, 6.851], [1.362, 9.98, 6.659], [8.335, 0.04, 6.383], [10.143, 5.045, 6.274], [8.863, -0.648, 15.309], [5.351, 8.254, 6.228], [5.453, 7.722, 11.93], [1.581, 3.168, 12.189], [2.798, 0.661, 8.487], [9.682, 7.706, 10.34], [8.976, 0.363, 12.492], [3.389, 9.804, 13.172], [9.176, 7.733, 6.072], [5.084, 4.227, 7.013], [10.095, 8.07, 7.369], [2.203, 3.553, 6.605], [0.196, 9.522, 7.724], [6.27, 3.27, 6.445], [4.989, 9.603, 8.438], [6.9, 1.847, 11.088], [9.394, 0.018, 7.638], [8.404, 4.852, 9.696], [4.48, 3.515, 10.094], [2.123, 1.965, 6.3], [2.262, 6.138, 14.092], [8.339, 2.48, 10.784], [5.838, 3.169, 10.971], [6.756, 10.362, 6.722], [8.835, 9.25, 5.454], [3.812, 5.694, 14.229], [9.557, 10.106, 11.178], [10.26, 2.956, 9.096], [2.582, 0.539, 6.888], [6.294, 7.138, 6.945], [1.345, 8.698, 11.639], [7.734, 7.048, 6.264], [4.543, 9.329, 15.403], [6.152, 6.372, 11.291], [0.109, 8.974, 10.593], [5.753, 7.419, 13.497], [1.724, 5.648, 12.66], [1.617, 0.854, 11.146], [10.331, 5.324, 7.876], [3.491, 2.299, 10.203], [1.072, 4.996, 10.301], [8.707, 3.314, 9.478], [2.089, 5.942, 18.853], [3.7, 4.014, 6.197], [5.344, 9.974, 9.957], [7.552, -0.132, 16.196], [1.824, 6.82, 24.698], [5.321, 0.137, 26.226], [0.073, 0.45, 24.399], [5.32, 2.944, 26.164], [1.805, 4.357, 22.408], [8.824, 1.57, 24.693], [5.471, 0.474, 20.715], [8.559, 0.277, 18.69], [1.821, 0.137, 26.221], [3.636, 3.269, 22.144], [0.671, 4.16, 20.193], [5.325, 8.197, 26.172], [5.325, 6.821, 24.702], [5.332, 7.087, 22.608], [1.751, 9.563, 22.41], [3.574, 9.486, 25.797], [1.85, 7.099, 22.569], [0.075, 9.488, 25.795], [3.592, 4.633, 20.672], [3.573, 0.451, 24.406], [8.824, 5.384, 26.223], [5.319, 5.383, 26.225], [7.078, 8.229, 24.22], [1.638, 0.485, 20.91], [0.073, 5.703, 24.404], [8.853, 0.406, 20.681], [5.368, 4.37, 22.414], [1.822, 5.384, 26.219], [3.573, 5.704, 24.403], [1.82, 2.944, 26.158], [7.073, 5.705, 24.41], [2.756, 3.443, 17.576], [3.567, 2.974, 24.208], [0.071, 4.233, 25.788], [5.378, 9.6, 22.288], [0.073, 8.224, 24.217], [8.801, 9.538, 22.222], [0.117, 3.154, 22.097], [3.569, 4.234, 25.79], [5.322, 1.569, 24.696], [8.754, 7.036, 22.516], [5.272, 0.168, 18.662], [7.075, 9.487, 25.802], [5.228, 1.827, 22.436], [1.822, 1.569, 24.69], [7.053, 8.421, 22.111], [1.827, 8.195, 26.167], [8.822, 2.945, 26.162], [0.068, 2.975, 24.205], [1.939, 5.834, 20.93], [5.24, 5.843, 20.978], [0.065, 8.377, 22.086], [8.607, 5.517, 15.929], [7.071, 2.978, 24.21], [7.074, 0.455, 24.412], [8.825, 8.196, 26.175], [8.956, 4.315, 21.926], [0.245, 2.052, 17.944], [7.072, 4.234, 25.794], [7.146, 3.097, 22.125], [3.564, 8.606, 22.143], [7.212, 1.709, 20.685], [8.828, 0.138, 26.223], [8.715, 5.932, 20.721], [1.94, 1.817, 22.462], [0.421, 4.654, 17.46], [5.796, 3.231, 13.545], [2.326, 1.917, 19.573], [3.582, 8.227, 24.216], [0.132, 9.675, 20.47], [8.825, 6.823, 24.703], [5.501, 5.252, 18.666], [5.391, 2.841, 17.204], [8.734, 9.805, 13.692], [6.979, 6.985, 20.651], [6.911, 9.569, 18.076], [0.222, 7.395, 17.287], [10.167, 1.427, 12.864], [6.172, 3.616, 18.85], [10.43, 1.701, 20.736], [7.691, 2.725, 15.502], [2.677, 0.411, 16.436], [8.655, 6.886, 16.933], [3.14, 7.071, 16.66], [8.888, 1.57, 17.029], [7.423, 0.978, 12.372], [4.971, 2.519, 19.8], [2.155, 1.29, 13.867], [7.856, 6.811, 9.954], [5.228, 5.102, 12.774], [4.752, 1.576, 15.091], [3.636, 7.188, 20.711], [7.797, 3.281, 18.203], [6.872, 7.522, 17.02], [3.758, 1.525, 17.986], [8.728, 6.316, 18.688], [5.033, 7.187, 15.516], [1.224, 3.376, 18.527], [7.014, 9.629, 20.383], [10.002, 0.359, 15.773], [3.521, 0.251, 14.864], [3.9, 10.256, 10.632], [8.809, 1.868, 22.632], [5.929, 4.963, 15.533], [6.02, 3.184, 15.346], [3.521, -0.278, 20.707], [9.027, 8.274, 15.728], [0.059, 6.801, 20.748], [1.589, 6.266, 17.141], [6.947, 4.421, 20.498]]}, "run_times": ["melt and quench of 2 cells with the learned potential PET-MAD, 64 runs (183 atoms): 2,363 to 5,221 s each on 4 vCPUs (AMD EPYC, Intel Xeon).", "r²SCAN relaxation in VASP, 128 runs (183 atoms): 1,918 to 6,652 s each on 16 vCPUs (AMD EPYC, Intel Xeon).", "HSE06 single point in VASP, 4 runs (183 atoms): 1,917 to 3,871 s each on 16 vCPUs (AMD EPYC)."]}